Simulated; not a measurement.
{"formula": "BaTm2CuO5", "space_group": "Pnma", "property": "band gap", "method": {"name": "HSE06, without phonons or spin–orbit coupling", "program": "our DFT code", "known_error": "In our tests on nine magnetic oxides of copper, HSE06's gap was always wider than the measured one, by 1.4 eV on average."}, "notes": ["Whether the gap is direct is judged in the zone of the magnetic cell, which is twice as large as the crystal's primitive cell and folds its bands.", "Real 4f levels can lie within the gap, and absorb light below it.", "Excitations within a partly filled d shell can absorb light far below this gap.", "The remaining notes are on the crystal's structure and ground state.", "Tm is calculated as trivalent, with its 4f electrons held in the core, so their moment and levels are left out. Its PAW file is pslibrary's, regenerated with an added f projector that was set by agreement with VASP.", "Tm's empty 4f level may really lie below the conduction band, and narrow the gap.", "r²SCAN can choose the wrong magnetic order, or give one to a crystal that really has none."], "values": {"band_gap_eV": 3.76, "gap_type": "direct", "least_direct_gap_eV": 3.76, "sizes_of_the_largest_moments_within_atomic_spheres_μB": {"Cu": 0.71}}, "structure": {"cell": {"a": 12.007, "b": 5.594, "c": 7.043}, "sites": [["Ba", "4c", 0.0955, 0.25, 0.0704], ["Tm", "4c", 0.2122, 0.25, 0.6162], ["Tm", "4c", 0.4259, 0.25, 0.898], ["Cu", "4c", 0.3393, 0.25, 0.2844], ["O", "4c", 0.3984, 0.25, 0.5855], ["O", "8d", 0.0677, 0.5046, 0.6624], ["O", "8d", 0.2276, 0.0029, 0.3585]], "relaxed_in": "r²SCAN", "starting_structure": "a calculated one from the Materials Project"}, "ground_state": {"method": "r²SCAN", "program": "our DFT code", "energy_above_hull_meV_per_atom": 0, "band_gap_eV": 1.59, "magnetic_order_without_4f_moments": "antiferromagnetic"}, "run_times": {"this_property": ["Our DFT code, HSE06 single point with band energies (72 atoms, 4 k-points, bands at 6 k-points, spin-polarised): 24 min on 32 vCPUs (AMD EPYC)."]}}